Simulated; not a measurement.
{"formula": "Rb2Zn2Te2S", "space_group": "C2/m", "property": "relaxed structure and formation energy", "method": {"name": "r²SCAN+rVV10", "program": "dft"}, "notes": ["The values with spin–orbit coupling rest on a further run, with no atom moved. All the others leave it out.", "The hull is built from a list of measured and predicted phases of these elements, in the same method. Most of those were relaxed by a learned potential and then loosely by DFT, which in a few left the potential's cell as it was.", "The formation energy is relative to bcc Rb, hcp Zn, trigonal Te and orthorhombic S₈.", "Our list of phases has no other structure of this formula, so none was compared.", "The gap in r²SCAN+rVV10 is typically 20 to 30% too narrow, by our tests.", "With spin–orbit coupling a gap in r²SCAN+rVV10 is usually too narrow, so it needn't be nearer the real one than the gap without."], "values": {"formation_energy_eV_per_atom": -0.98, "energy_above_hull_meV_per_atom": 39, "cohesive_energy_eV_per_atom": 2.85, "band_gap_eV": 1.87, "gap_is_direct": false, "least_direct_gap_eV": 2.13, "density_g_per_cm3": 4.53, "volume_Å3_per_atom": 30.82, "magnetic_order": "none", "formation_energy_with_spin_orbit_eV_per_atom": -0.976, "band_gap_with_spin_orbit_eV": 1.74, "least_direct_gap_with_spin_orbit_eV": 2.07, "dimensions_of_bonding": 3, "is_polar": false, "nearest_neighbours_Å": {"Zn–S": 2.27, "Zn–Te": 2.7, "Rb–S": 3.22}, "neighbours": {"Rb": "2 S at 3.22 Å (85° apart), 5 Te (1 at 3.77, 2 at 3.79 and 2 at 3.86 Å) and 2 Zn at 3.87 Å", "Zn": "1 S at 2.27 Å and 3 Te (2 at 2.70 and 1 at 2.76 Å) [ZnSTe₃ tetrahedron, angles 103 to 115°]", "Te": "3 Zn (2 at 2.70 and 1 at 2.76 Å) and 5 Rb (1 at 3.77, 2 at 3.79 and 2 at 3.86 Å)", "S": "2 Zn at 2.27 Å (180° apart) and 4 Rb at 3.22 Å"}, "shortest_distances_of_other_pairs_Å": {"Zn–Zn": 3.41}, "lowest_mixture_of_other_formulas": [{"formula": "Rb2ZnTe2", "space_group": "Ibam", "share_of_atoms": 0.714, "formation_energy_eV_per_atom": -1.038, "structure_is_by_analogy": true}, {"formula": "ZnS", "space_group": "F-43m", "share_of_atoms": 0.286, "formation_energy_eV_per_atom": -0.973, "structure_is_from": "the Materials Project"}], "energy_above_that_mixture_meV_per_atom": 39}, "structure": {"cell": {"a": 13.767, "b": 4.363, "c": 8.433, "beta": 121.61}, "sites": [["Rb", "4i", 0.4439, 0, 0.6816], ["Zn", "4i", 0.1829, 0, 0.0671], ["Te", "4i", 0.1942, 0, 0.7501], ["S", "2a", 0, 0, 0]], "relaxed_in": "r²SCAN+rVV10", "before_relaxation": {"source": "a guess, made by putting other elements into a known structure and scaling its cell", "space_group": "C2/m", "cell": {"a": 14.385, "b": 4.468, "c": 8.407, "beta": 122.13}, "sites": [["Rb", "4i", 0.4429, 0, 0.6934], ["Zn", "4i", 0.1876, 0, 0.0736], ["Te", "4i", 0.1865, 0, 0.7321], ["S", "2a", 0, 0, 0]]}}, "notes_on_the_results": {"notes": ["DFT reaches this structure both by itself and after a learned potential has taken the relaxation's first steps. No distortion of lower symmetry was looked for, except any that an order of spins or orbitals brings, so the crystal may be unstable against one.", "Through its 3 Te and 1 S, Zn shares edges with 2 Zn, and corners with 3 Zn (Zn–Te/S–Zn 108 to 180°). That count leaves out Rb.", "No moments survive from a start with parallel spins.", "The band gap is indirect, from Γ to a point near k = (1.13, 0, −0.23). The least direct gap lies at a point near k = (0.9, 0, −0.2). Here k is in the reciprocal axes of the conventional cell."], "on_the_method": {"known_error": "On compounds with a large volume per atom in our tests, it missed measured formation enthalpies by 0.06 eV per atom and volumes by 1.7% on average. Its competing phases and elements may have used any of our builds. Put on one zero, their energies agreed within 0.13 meV per atom in nine of ten, but about one magnetic run in fifty ended in another state."}}, "run_times": {"relaxation_and_ground_state": ["The learned potential PET-MAD, first guess at the structure, which DFT may not use (7 atoms): 16 s on 4 vCPUs (Intel Xeon).", "r²SCAN+rVV10 single point, 4 runs (7 atoms): from 9 s (36 k-points) to 19 s (45 k-points, spin-polarised) on 4 vCPUs (Intel Xeon), summing to 59 s.", "r²SCAN+rVV10 relaxation, 2 runs (7 atoms): 12 s (36 k-points, 5 steps) and 15 s (45 k-points, 6 steps) on 4 vCPUs (Intel Xeon).", "r²SCAN+rVV10 single point with band energies (7 atoms, 48 k-points, bands at 89 k-points): 9 s on 16 vCPUs (Intel Xeon).", "r²SCAN+rVV10 single point with band energies (7 atoms, 48 k-points, bands at 30 k-points): 18 s on 4 vCPUs (Intel Xeon).", "r²SCAN+rVV10+SOC single point with band energies, 2 runs (7 atoms, 36 k-points): 11 s (bands at 12 k-points) and 16 s (with a search for the band edges over many further k-points) on 16 vCPUs (Intel Xeon).", "Together these used 18 vCPU-minutes."]}}